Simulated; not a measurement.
{"series": "Core levels of the products of the adsorption of NF3 on the bare (100) faces of group IV", "what_changes": "the crystal", "about": "These values are gathered from the members' own records, and the series may have further members that aren't given here. A pair of members is compared in the methods that have both. The methods disagree on it if two put it in opposite orders, each by more than any stated margin, and it's otherwise too close to tell if one is within that margin. Signs are counted likewise. A percentage is null where the mean size is within the margin. Agreement between methods doesn't show that they're right.", "quantities": [{"quantity": "F 1s binding energy from the clean face's vacuum level, in eV", "methods_and_checks": ["Plane-wave PAW DFT in VASP 6.6.1, as the difference of total energies with and without a core hole, corrected on a surface for the hole's periodic images. Each functional takes the same structure, which r²SCAN+rVV10 in our DFT code relaxed, mostly from a learned potential's proposal. Each element's binding energies are tied to one measured line, so the functionals' agreement on their size shows little, and it's their changes between members that test them. The runs have a frozen core, and on our test molecules r²SCAN's 2p shifts of Al, Si, P and S were on average 6 to 7% larger than all-electron PySCF's, by up to 0.6 eV, and some metals' were off by as large a share or more. A small shift whose initial- and final-state parts nearly cancel can be off by a larger one. A member with unlike atoms of an element gives the sort that its note names. Unless the quantity names an element, that atom can be of another element from one member to the next, as the one that binds comes first. Outside metals each face has its own zero, its vacuum level, so a change of binding energy between faces includes that of their potentials, and spectra wouldn't show it as it stands. Members can differ in their site and coverage, and their own records have the known errors."], "members": [{"member": "bare Si(100), with buckled dimers (p(2×2))", "note": "1s of F, bonded to Si of the surface; the mean of 1 at 690.48 and 2 at 691.30 in r²SCAN", "r²SCAN": 691.03, "HSE06": 690.9, "PBEsol": 690.92}, {"member": "bare Si₀.₅Ge₀.₅(100), with buckled dimers (p(2×2))", "note": "1s of F, bonded to Si of the surface", "r²SCAN": 690.35, "HSE06": 690.21, "PBEsol": 690.26}, {"member": "bare Ge(100), with buckled dimers (p(2×2))", "note": "1s of F, bonded to Ge of the surface", "r²SCAN": 688.9, "HSE06": 688.79, "PBEsol": 688.88}], "agreement": {"margin": 0.1, "all methods": {"on_each_member's_sign": {"agree": 3, "disagree": 0}, "on_each_pair's_order": {"agree": 3, "disagree": 0}}, "HSE06 against r²SCAN": {"on_each_member's_sign": {"agree": 3, "disagree": 0}, "on_each_pair's_order": {"agree": 3, "disagree": 0}, "mean_difference": -0.127, "mean_absolute_difference_as_percent_of_the_mean_size": 0.0, "mean_absolute_difference_in_changes_between_members_as_percent_of_their_mean_size": 1.4}, "PBEsol against r²SCAN": {"on_each_member's_sign": {"agree": 3, "disagree": 0}, "on_each_pair's_order": {"agree": 3, "disagree": 0}, "mean_difference": -0.0733, "mean_absolute_difference_as_percent_of_the_mean_size": 0.0, "mean_absolute_difference_in_changes_between_members_as_percent_of_their_mean_size": 4.2}}}, {"quantity": "shift from free NF3's F bonded to N, in eV", "methods_and_checks": ["Plane-wave PAW DFT in VASP 6.6.1, as the difference of total energies with and without a core hole, corrected on a surface for the hole's periodic images. Each functional takes the same structure, which r²SCAN+rVV10 in our DFT code relaxed, mostly from a learned potential's proposal. Each element's binding energies are tied to one measured line, so the functionals' agreement on their size shows little, and it's their changes between members that test them. The runs have a frozen core, and on our test molecules r²SCAN's 2p shifts of Al, Si, P and S were on average 6 to 7% larger than all-electron PySCF's, by up to 0.6 eV, and some metals' were off by as large a share or more. A small shift whose initial- and final-state parts nearly cancel can be off by a larger one. A member with unlike atoms of an element gives the sort that its note names. Unless the quantity names an element, that atom can be of another element from one member to the next, as the one that binds comes first. Outside metals each face has its own zero, its vacuum level, so a change of binding energy between faces includes that of their potentials, and spectra wouldn't show it as it stands. Members can differ in their site and coverage, and their own records have the known errors."], "members": [{"member": "bare Si(100), with buckled dimers (p(2×2))", "note": "1s of F, bonded to Si of the surface; the mean of 1 at -4.31 and 2 at -3.50 in r²SCAN; counted from free NF3's F bonded to N", "r²SCAN": -3.77, "HSE06": -3.95, "PBEsol": -3.86}, {"member": "bare Si₀.₅Ge₀.₅(100), with buckled dimers (p(2×2))", "note": "1s of F, bonded to Si of the surface; counted from free NF3's F bonded to N", "r²SCAN": -4.44, "HSE06": -4.64, "PBEsol": -4.51}, {"member": "bare Ge(100), with buckled dimers (p(2×2))", "note": "1s of F, bonded to Ge of the surface; counted from free NF3's F bonded to N", "r²SCAN": -5.9, "HSE06": -6.06, "PBEsol": -5.9}], "agreement": {"margin": 0.1, "all methods": {"on_each_member's_sign": {"agree": 3, "disagree": 0}, "on_each_pair's_order": {"agree": 3, "disagree": 0}}, "HSE06 against r²SCAN": {"on_each_member's_sign": {"agree": 3, "disagree": 0}, "on_each_pair's_order": {"agree": 3, "disagree": 0}, "mean_difference": -0.18, "mean_absolute_difference_as_percent_of_the_mean_size": 3.8, "mean_absolute_difference_in_changes_between_members_as_percent_of_their_mean_size": 1.9}, "PBEsol against r²SCAN": {"on_each_member's_sign": {"agree": 3, "disagree": 0}, "on_each_pair's_order": {"agree": 3, "disagree": 0}, "mean_difference": -0.0533, "mean_absolute_difference_as_percent_of_the_mean_size": 1.1, "mean_absolute_difference_in_changes_between_members_as_percent_of_their_mean_size": 4.2}}}, {"quantity": "N 1s binding energy from the clean face's vacuum level, in eV", "methods_and_checks": ["Plane-wave PAW DFT in VASP 6.6.1, as the difference of total energies with and without a core hole, corrected on a surface for the hole's periodic images. Each functional takes the same structure, which r²SCAN+rVV10 in our DFT code relaxed, mostly from a learned potential's proposal. Each element's binding energies are tied to one measured line, so the functionals' agreement on their size shows little, and it's their changes between members that test them. The runs have a frozen core, and on our test molecules r²SCAN's 2p shifts of Al, Si, P and S were on average 6 to 7% larger than all-electron PySCF's, by up to 0.6 eV, and some metals' were off by as large a share or more. A small shift whose initial- and final-state parts nearly cancel can be off by a larger one. A member with unlike atoms of an element gives the sort that its note names. Unless the quantity names an element, that atom can be of another element from one member to the next, as the one that binds comes first. Outside metals each face has its own zero, its vacuum level, so a change of binding energy between faces includes that of their potentials, and spectra wouldn't show it as it stands. Members can differ in their site and coverage, and their own records have the known errors."], "members": [{"member": "bare Si(100), with buckled dimers (p(2×2))", "note": "1s of N, bonded to 3 Si of the surface", "r²SCAN": 402.39, "HSE06": 402.42, "PBEsol": 402.46}, {"member": "bare Si₀.₅Ge₀.₅(100), with buckled dimers (p(2×2))", "note": "1s of N in FN, bonded to F, and to Si and Ge of the surface; its own record has a doubt. Its energy was slow to settle, probably as electrons drifted into a level that the hole pulls down, so every functional's value may include some or all of that transfer.", "r²SCAN": 403.74, "HSE06": 403.93, "PBEsol": 403.75}, {"member": "bare Ge(100), with buckled dimers (p(2×2))", "note": "1s of N in F2N, bonded to 2 F, and to Ge of the surface; its own record has a doubt. Its energy was slow to settle, probably as electrons drifted into a level that the hole pulls down, so every functional's value may include some or all of that transfer.", "r²SCAN": 406.17, "HSE06": 406.44, "PBEsol": 406.17}], "agreement": {"margin": 0.1, "all methods": {"on_each_member's_sign": {"agree": 3, "disagree": 0}, "on_each_pair's_order": {"agree": 3, "disagree": 0}}, "HSE06 against r²SCAN": {"on_each_member's_sign": {"agree": 3, "disagree": 0}, "on_each_pair's_order": {"agree": 3, "disagree": 0}, "mean_difference": 0.163, "mean_absolute_difference_as_percent_of_the_mean_size": 0.0, "mean_absolute_difference_in_changes_between_members_as_percent_of_their_mean_size": 6.3}, "PBEsol against r²SCAN": {"on_each_member's_sign": {"agree": 3, "disagree": 0}, "on_each_pair's_order": {"agree": 3, "disagree": 0}, "mean_difference": 0.0267, "mean_absolute_difference_as_percent_of_the_mean_size": 0.0, "mean_absolute_difference_in_changes_between_members_as_percent_of_their_mean_size": 1.9}}}, {"quantity": "shift from free NF3's N bonded to 3 F, in eV", "methods_and_checks": ["Plane-wave PAW DFT in VASP 6.6.1, as the difference of total energies with and without a core hole, corrected on a surface for the hole's periodic images. Each functional takes the same structure, which r²SCAN+rVV10 in our DFT code relaxed, mostly from a learned potential's proposal. Each element's binding energies are tied to one measured line, so the functionals' agreement on their size shows little, and it's their changes between members that test them. The runs have a frozen core, and on our test molecules r²SCAN's 2p shifts of Al, Si, P and S were on average 6 to 7% larger than all-electron PySCF's, by up to 0.6 eV, and some metals' were off by as large a share or more. A small shift whose initial- and final-state parts nearly cancel can be off by a larger one. A member with unlike atoms of an element gives the sort that its note names. Unless the quantity names an element, that atom can be of another element from one member to the next, as the one that binds comes first. Outside metals each face has its own zero, its vacuum level, so a change of binding energy between faces includes that of their potentials, and spectra wouldn't show it as it stands. Members can differ in their site and coverage, and their own records have the known errors."], "members": [{"member": "bare Si(100), with buckled dimers (p(2×2))", "note": "1s of N, bonded to 3 Si of the surface; counted from free NF3's N bonded to 3 F", "r²SCAN": -11.81, "HSE06": -12.1, "PBEsol": -11.67}, {"member": "bare Si₀.₅Ge₀.₅(100), with buckled dimers (p(2×2))", "note": "1s of N in FN, bonded to F, and to Si and Ge of the surface; counted from free NF3's N bonded to 3 F; its own record has a doubt. Its energy was slow to settle, probably as electrons drifted into a level that the hole pulls down, so every functional's value may include some or all of that transfer.", "r²SCAN": -10.47, "HSE06": -10.59, "PBEsol": -10.38}, {"member": "bare Ge(100), with buckled dimers (p(2×2))", "note": "1s of N in F2N, bonded to 2 F, and to Ge of the surface; counted from free NF3's N bonded to 3 F; its own record has a doubt. Its energy was slow to settle, probably as electrons drifted into a level that the hole pulls down, so every functional's value may include some or all of that transfer.", "r²SCAN": -8.04, "HSE06": -8.07, "PBEsol": -7.96}], "agreement": {"margin": 0.1, "all methods": {"on_each_member's_sign": {"agree": 3, "disagree": 0}, "on_each_pair's_order": {"agree": 3, "disagree": 0}}, "HSE06 against r²SCAN": {"on_each_member's_sign": {"agree": 3, "disagree": 0}, "on_each_pair's_order": {"agree": 3, "disagree": 0}, "mean_difference": -0.147, "mean_absolute_difference_as_percent_of_the_mean_size": 1.5, "mean_absolute_difference_in_changes_between_members_as_percent_of_their_mean_size": 6.9}, "PBEsol against r²SCAN": {"on_each_member's_sign": {"agree": 3, "disagree": 0}, "on_each_pair's_order": {"agree": 3, "disagree": 0}, "mean_difference": 0.103, "mean_absolute_difference_as_percent_of_the_mean_size": 1.0, "mean_absolute_difference_in_changes_between_members_as_percent_of_their_mean_size": 1.6}}}, {"quantity": "shift from the substrate's own line, of a surface atom that the species has changed, in eV", "methods_and_checks": ["Plane-wave PAW DFT in VASP 6.6.1, as the difference of total energies with and without a core hole, corrected on a surface for the hole's periodic images. Each functional takes the same structure, which r²SCAN+rVV10 in our DFT code relaxed, mostly from a learned potential's proposal. Each element's binding energies are tied to one measured line, so the functionals' agreement on their size shows little, and it's their changes between members that test them. The runs have a frozen core, and on our test molecules r²SCAN's 2p shifts of Al, Si, P and S were on average 6 to 7% larger than all-electron PySCF's, by up to 0.6 eV, and some metals' were off by as large a share or more. A small shift whose initial- and final-state parts nearly cancel can be off by a larger one. A member with unlike atoms of an element gives the sort that its note names. Unless the quantity names an element, that atom can be of another element from one member to the next, as the one that binds comes first. Outside metals each face has its own zero, its vacuum level, so a change of binding energy between faces includes that of their potentials, and spectra wouldn't show it as it stands. Members can differ in their site and coverage, and their own records have the known errors."], "members": [{"member": "bare Si(100), with buckled dimers (p(2×2))", "note": "2p3/2 of surface Si bonded to Si, and to 2 F and N of the species", "r²SCAN": 2.77, "HSE06": 2.75, "PBEsol": 2.47}, {"member": "bare Si₀.₅Ge₀.₅(100), with buckled dimers (p(2×2))", "note": "2p3/2 of surface Si bonded to Si and Ge, and to F and N of the species", "r²SCAN": 1.3, "HSE06": 1.31, "PBEsol": 1.14}, {"member": "bare Ge(100), with buckled dimers (p(2×2))", "note": "3d5/2 of surface Ge bonded to 3 Ge, and to F of the species", "r²SCAN": 0.76, "HSE06": 0.81, "PBEsol": 0.69}], "agreement": {"margin": 0.1, "all methods": {"on_each_member's_sign": {"agree": 3, "disagree": 0}, "on_each_pair's_order": {"agree": 3, "disagree": 0}}, "HSE06 against r²SCAN": {"on_each_member's_sign": {"agree": 3, "disagree": 0}, "on_each_pair's_order": {"agree": 3, "disagree": 0}, "mean_difference": 0.0133, "mean_absolute_difference_as_percent_of_the_mean_size": 1.7, "mean_absolute_difference_in_changes_between_members_as_percent_of_their_mean_size": 3.5}, "PBEsol against r²SCAN": {"on_each_member's_sign": {"agree": 3, "disagree": 0}, "on_each_pair's_order": {"agree": 3, "disagree": 0}, "mean_difference": -0.177, "mean_absolute_difference_as_percent_of_the_mean_size": 11.0, "mean_absolute_difference_in_changes_between_members_as_percent_of_their_mean_size": 11.4}}}]}